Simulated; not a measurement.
{"formula": "Pd3RhTe8", "space_group": "C2/m", "property": "electric field gradients and quadrupole couplings", "method": {"name": "r²SCAN+rVV10", "program": "our DFT code", "known_error": "In our tests on 74 crystals, 83 quadrupole couplings of various elements lay typically 10% from the measured ones, and within 25% four times in five, though small ones can be far off."}, "notes": ["The gradients are for atoms at rest. Vzz is the tensor's principal value of largest size. A coupling is the size of eQVzz/h, for the isotope's tabulated quadrupole moment Q (Stone, IAEA, INDC(NDS)-0833, 2021). A site's number counts its element's sites in the structure's order.", "Spin–orbit coupling is left out, which can move the gradients at and beside Te. In our tests it moved some heavy elements' by next to nothing, and Bi's in Bi₂Se₃ by over half."], "caution": "Some of these results are doubtful; see the notes after them.", "values": {"sites": {"Pd1": {"Vzz_1e21_V_per_m2": 2.23, "asymmetry": 0.23, "Vzz_axis": "along a", "isotope": "105Pd", "quadrupole_coupling_size_MHz": 35.6, "highest_NQR_line_MHz": 10.6}, "Pd2": {"Vzz_1e21_V_per_m2": 2.12, "asymmetry": 0.48, "Vzz_axis": "at 60° to its shortest bond (to Te)", "isotope": "105Pd", "quadrupole_coupling_size_MHz": 33.9, "highest_NQR_line_MHz": 9.76}, "Rh": {"Vzz_1e21_V_per_m2": 2.86, "asymmetry": 0.36}, "Te1": {"Vzz_1e21_V_per_m2": 11.8, "asymmetry": 0.8}, "Te2": {"Vzz_1e21_V_per_m2": 9.29, "asymmetry": 0.2}, "Te3": {"Vzz_1e21_V_per_m2": 14.3, "asymmetry": 0.94}}}, "structure": {"cell": {"a": 10.423, "b": 8.062, "c": 8.729, "beta": 126.95}, "sites": [["Pd", "2a", 0, 0, 0], ["Pd", "4f", 0.25, 0.25, 0.5], ["Rh", "2b", 0, 0.5, 0], ["Te", "4i", 0.2081, 0, 0.6707], ["Te", "4i", 0.2973, 0, 0.3338], ["Te", "8j", 0.0514, 0.2553, 0.8399]], "relaxed_in": "r²SCAN+rVV10", "starting_structure": "a calculated one from the Alexandria database"}, "ground_state": {"method": "r²SCAN+rVV10", "program": "our DFT code", "energy_above_hull_meV_per_atom": 1, "magnetic_order": "none"}, "notes_on_the_results": {"notes": ["At Pd1, a coarser mesh of k-points changes the gradient by 13%.", "At Pd2, a coarser mesh of k-points changes the gradient by 6%.", "By Löwdin's projections, Pd1's d orbitals hold 9.18 electrons, and dxy + dx²−y² − (dxz + dyz)/2 − dz² is −0.03, with z along the axis of Vzz; Pd2's d orbitals hold 9.18 electrons, and dxy + dx²−y² − (dxz + dyz)/2 − dz² is −0.04, with z along the axis of Vzz. These counts move charge from anions to cations, so they compare only between sites with like neighbours, and to about 0.03 electron. A positive imbalance makes Vzz more positive, but uneven p orbitals, which aren't counted, often outweigh it.", "The gradient at Pd1 and Pd2 is what is left of large parts that cancel. In our repeats of gradients over 0.3 × 10²¹ V/m² that passed our other checks, our DFT code's and VASP's sizes differed by over a quarter at 3 of 36 sites of Pd and 12 of 55 of Pt.", "At Rh, Te1, Te2 and Te3, a coarser mesh of k-points may change the gradient by up to a quarter, or by 0.04 × 10²¹ V/m² where it is small.", "Where the asymmetry is near 1, Vzz's sign and axis say little."]}, "run_times": {"this_property": ["Our DFT code, r²SCAN+rVV10 single point with electric field gradients, 2 runs (12 atoms): 18 s (288 k-points) and 30 s (640 k-points) on 16 vCPUs (AMD EPYC).", "Our DFT code, r²SCAN+rVV10 single point (12 atoms, 288 k-points): 29 s on 16 vCPUs (AMD EPYC).", "Together these used 21 vCPU-minutes."]}}